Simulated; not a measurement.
{"formula": "Y6PdCu5", "space_group": "Cmmm", "property": "Bader charges", "method": {"name": "r²SCAN, with Bader's analysis of the density", "program": "our DFT code", "known_error": "In our tests on over 100 crystals, our DFT code's and VASP's mean charges of an element differed by 0.01 e in the median, and by about 0.3 e at most, in perchlorates, where our DFT code's match a calculation with all the electrons."}, "notes": ["Sites are numbered by element in the order of the structure's list, and are given only where an element's atoms differ by 0.05 e or more.", "A Bader charge is not an oxidation state: in a salt it's usually smaller, and in an alloy it also counts how the atoms share the space.", "Our own script averages the atoms' charges, and gives any maximum of the density on a bond between two like atoms of a non-metal or metalloid to those atoms.", "Electrons between the atoms, as in an electride, count as an atom's unless the density has a maximum there."], "structure": {"cell": {"a": 4.906, "b": 14.72, "c": 6.946}, "sites": [["Y", "4k", 0, 0, 0.2507], ["Y", "8n", 0, 0.333, 0.2509], ["Pd", "2b", 0.5, 0, 0], ["Cu", "2c", 0.5, 0, 0.5], ["Cu", "4i", 0, 0.1695, 0], ["Cu", "4j", 0, 0.1649, 0.5]], "relaxed_in": "r²SCAN", "starting_structure": "a calculated one from the Alexandria database"}, "values": {"mean_charges_e": {"Y": 1.53, "Pd": -1.89, "Cu": -1.46}, "charges_of_unlike_sites_e": {"Cu1": -1.43, "Cu2": -1.42, "Cu3": -1.52}, "mean_basin_volumes_Å3": {"Y": 16.5, "Pd": 28.9, "Cu": 24.6}}, "ground_state": {"method": "r²SCAN", "program": "our DFT code", "energy_above_hull_meV_per_atom": 26, "magnetic_order": "none"}, "run_times": {"this_property": ["Our DFT code, r²SCAN single point with Bader charges (12 atoms, 360 k-points): 19 s on 16 vCPUs (AMD EPYC)."]}}